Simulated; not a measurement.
{"formula": "Mn3Sn2Ge", "space_group": "P6/mmm", "property": "Bader charges", "method": {"name": "r²SCAN, with Bader's analysis of the density", "program": "our DFT code", "known_error": "In our tests on over 100 crystals, our DFT code's and VASP's mean charges of an element differed by 0.01 e in the median, and by about 0.3 e at most, in perchlorates, where our DFT code's match a calculation with all the electrons."}, "notes": ["A Bader charge is not an oxidation state: in a salt it's usually smaller, and in an alloy it also counts how the atoms share the space.", "Our own script averages the atoms' charges, and gives any maximum of the density on a bond between two like atoms of a non-metal or metalloid to those atoms.", "Electrons between the atoms, as in an electride, count as an atom's unless the density has a maximum there.", "The values leave out spin–orbit coupling.", "The remaining notes are on the crystal's structure and ground state.", "r²SCAN puts grey tin, the reference for Sn, about 0.1 eV per atom too far below white tin, the metal (against the real difference in Mehl et al., arXiv:2010.07168). So a metal's formation energy can be about 0.1 eV too high for each Sn atom, as our fit to measured intermetallics also finds, with a wide scatter. That changes its energy above the hull only where elemental Sn is a competing phase.", "r²SCAN can give a metal moments that are too large, or that the real one lacks, and can choose the wrong order."], "structure": {"cell": {"a": 5.199, "c": 4.619}, "sites": [["Mn", "3f", 0.5, 0, 0], ["Sn", "2d", "1/3", "2/3", 0.5], ["Ge", "1a", 0, 0, 0]], "relaxed_in": "r²SCAN", "starting_structure": "a calculated one from the Open Quantum Materials Database"}, "values": {"mean_charges_e": {"Mn": 0.24, "Sn": -0.15, "Ge": -0.42}, "mean_basin_volumes_Å3": {"Mn": 12.6, "Sn": 23.6, "Ge": 23.1}}, "ground_state": {"method": "r²SCAN", "program": "our DFT code", "energy_above_hull_meV_per_atom": 91, "magnetic_order": "ferromagnetic"}, "run_times": {"this_property": ["Our DFT code, r²SCAN single point with Bader charges (6 atoms, 1,100 k-points, spin-polarised): 59 s on 4 vCPUs (AMD EPYC)."]}}